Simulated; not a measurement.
{"formula": "Sr2LaFe3O9", "space_group": "P-3m1", "property": "band gap and magnetic moments under pressure", "method": {"name": "r²SCAN+U (U = 2.5 eV on Fe), from cells of slightly less and more volume with the shape and atoms relaxed, at 0 K", "program": "dft", "known_error": "In our tests of r²SCAN on nine mostly stiff crystals without moments, the gap's dE/d ln V was on average 1.0 eV from the measured one and its dE/dP 7 meV per GPa, though a soft crystal's error per GPa can be many times that, and those tests say nothing of a magnet's slopes."}, "notes": ["The remaining notes are on the crystal's structure and ground state.", "In our tests on oxides, the gap in r²SCAN with a U missed measured ones by 0.5 eV on average, and was about as often too wide as too narrow.", "r²SCAN+U can choose the wrong magnetic order, or give one to a crystal that really has none."], "caution": "Some of these results are doubtful; see the notes after them.", "values": {"gap_slope_with_pressure_meV_per_GPa": 4.7, "gap_slope_with_log_volume_eV": -0.81, "least_direct_gap_slope_with_log_volume_eV": -0.33, "log_moment_slope_with_log_volume": 0.22, "hydrostatic_bulk_modulus_GPa": 172}, "structure": {"cell": {"a": 5.478, "c": 6.712}, "sites": [["Sr", "2d", "1/3", "2/3", 0.3353], ["La", "1a", 0, 0, 0], ["Fe", "1b", 0, 0, 0.5], ["Fe", "2d", "1/3", "2/3", 0.8296], ["O", "3e", 0.5, 0, 0], ["O", "6i", 0.1655, 0.8345, 0.675]], "relaxed_in": "r²SCAN+U (U = 2.5 eV on Fe)", "starting_structure": "a calculated one from the Materials Project"}, "ground_state": {"method": "r²SCAN+U", "program": "dft", "energy_above_hull_meV_per_atom": 2, "band_gap_eV": 0.22, "magnetic_order": "antiferromagnetic", "kind_of_order_is_decided_in_this_method": false}, "notes_on_the_results": {"notes": ["With 1% less and more volume (steps of 0.01 in ln V), and the shape and atoms relaxed, in the same magnetic order, the pressure changes by +1.76 and −1.68 GPa, which is a bulk modulus of 172 GPa. Each 1% of volume changes a by 0.33% and c by 0.34%.", "The r²SCAN+U gap changes by +8 meV when squeezed and by −9 meV when stretched, so dE/d ln V is −0.81 eV and dE/dP is 4.7 meV per GPa.", "The least direct gap changes by +3 meV when squeezed and by −4 meV when stretched, so its dE/d ln V is −0.33 eV and its dE/dP is 1.9 meV per GPa.", "The integral of the spin density's size, which is 0.84 μB per atom, changes by −0.22% when squeezed and by +0.22% when stretched, so d ln m/d ln V is 0.22.", "A slope of under 1 eV in the volume is within the method's error, so even its sign is unsure.", "The remaining notes are on the crystal's structure and ground state.", "The magnetic order is undecided, since a last start reached a state below the one that is given, and no other orders were tried there.", "Relaxed from bonds that are long and short in turn from ion to ion, which the starting structure's symmetry forbids, the crystal reaches a state with opposed spins that lies 15.6 meV per Fe below the state that is given, with a gap of about 0.3 eV. That shifts atoms by up to 0.21 Å, and the gain includes any tilts or other moves that come with it. So it would distort, and the values are the undistorted crystal's.", "In its magnetic order, a distortion shifts atoms by up to 0.04 Å, which is averaged out in the structure that is given."]}, "run_times": {"this_property": ["r²SCAN+U relaxation in a fixed cell, 5 runs (30 atoms, 144 k-points, spin-polarised): from 28 s (1 step) to 86 s (6 steps) on 16 vCPUs (AMD EPYC), summing to 4.7 min.", "r²SCAN+U single point with band energies, 3 runs (30 atoms, 144 k-points, bands at 57 k-points, spin-polarised): 57 to 69 s each on 16 vCPUs (AMD EPYC), summing to 3.1 min.", "Together these used 2.1 vCPU-hours."]}}